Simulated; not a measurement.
{"formula": "Cu2MgGeTe4", "space_group": "I-42m", "property": "point defect", "of": {"defect": "Al on Mg's site"}, "method": {"name": "DD-RSH-CAM supercell at one k-point, with the atoms held where r²SCAN+rVV10 left them after a search in PBEsol, and corrected for its size", "program": "VASP 6.6.1, with our DFT code for the band gap and the permittivities, and pydefect 0.10.1 for the correction", "known_error": "Seventeen donors' levels were 0.19 eV from measured ones on average, but the six deeper than 0.1 eV were 0.4 off and the worst 1.7."}, "notes": ["Those differ slightly, which adds to the error of any difference between the runs, and can by itself fail a check.", "Only the nearest neighbours are listed, so longer bonds may be left out.", "The remaining notes are on the crystal's structure and ground state.", "The ground state's two gaps alone don't show whether spin–orbit coupling has inverted the bands.", "r²SCAN+rVV10 puts Cu's and Ag's filled d levels too high, so such a compound's gap is typically 0.6 to 1.1 eV too narrow, and can close.", "With spin–orbit coupling a gap in r²SCAN+rVV10 is usually too narrow, unless the bands are inverted, so it needn't be nearer the real one than the gap without."], "caution": "Some of these results are doubtful; see the notes after them.", "structure": {"cell": {"a": 6.142, "c": 11.887}, "sites": [["Cu", "4d", 0, 0.5, 0.25], ["Mg", "2a", 0, 0, 0], ["Ge", "2b", 0, 0, 0.5], ["Te", "8i", 0.2379, 0.2379, 0.3636]], "relaxed_in": "r²SCAN+rVV10", "starting_structure": "a calculated one from the Alexandria database"}, "values": {"host_band_gap_eV": 1.1, "stable_charges": null, "transition_levels": null}, "ground_state": {"method": "r²SCAN+rVV10", "program": "our DFT code", "energy_above_hull_meV_per_atom": 31, "magnetic_order": "none"}, "notes_on_the_results": {"notes": ["Charges from +1 to −1 were calculated, in a supercell of 48 atoms whose images lie 11.4 Å apart. There, at one mean-value k-point, away from Γ, VASP relaxed ten defect structures with PBEsol, and then, with r²SCAN+rVV10, the best at each charge that the defect held. A relaxation stops, often at its first step in the second functional, once it is predicted to gain under 4 meV more in the first or 8 meV in the second, and that gain is counted. One that runs out of steps may have up to 50 meV left. The size correction (after Kumagai and Oba) uses a static permittivity of 11.1 to 12.3 by axis, from our DFT code's perturbation theory with r²SCAN. That functional gives this crystal a direct gap of only 0.43 eV, so the permittivity is a rough one, from a coarse k-mesh that avoids the points of high symmetry.", "VASP then ran DD-RSH-CAM on three of the defect's structures and on the perfect cell, with the atoms held. Those are the states that were stable in r²SCAN or might become so, and the hybrid hasn't tested any other charge. The valence-band top is the perfect cell's highest level, moved by r²SCAN's step from its k-point to the true top, and the gap of 1.1 eV is DD-RSH-CAM's by our DFT code. These values leave out spin–orbit coupling, which narrows the ground state's gap by 0.15 eV. DD-RSH-CAM's share of exact exchange falls from 100% at short range to 8% at long range, which is the inverse of the crystal's electronic permittivity, and is half way between at 0.4 Å. In our tests DD-RSH-CAM gives Cu₂O its measured gap, but makes those of CuCl, CuBr and CuI 0.5 to 0.8 eV too wide.", "A carrier is widely spread in the hybrid. In so small a cell its exchange with itself and the size correction then make its level too deep, so that isn't settled.", "A charge of −1 isn't counted, since its last carriers are probably the band's own, which only so small a cell holds near the defect.", "As the Fermi level rises through the gap, the defect's charge seems to go from +1 to −1. (+1/−1) isn't settled, and came out 1.05 eV above the valence-band top and 0.05 eV below the conduction-band bottom. It takes more than one electron at once, but there the charge 0 lies 0.01 eV higher by a hydrogen-like estimate, so near that a negative U isn't shown.", "Counting from the valence-band top, the study from r²SCAN+rVV10's energies, in HSE06's gap of 0.9 eV, has (+1/0) shallow, about 0.032 eV from the conduction-band bottom by a hydrogen-like model.", "At a charge of +1, it has 4 Te at 2.68 Å, where Mg had 4 Te at 2.79 Å. At a charge of −1, it has 4 Te at 2.61 to 2.66 Å, where Mg had 4 Te at 2.79 Å.", "In DD-RSH-CAM some of the charge is in a band at a charge of 0, so that state is left out.", "At a charge of −1 a carrier has a wide orbital, which in so small a cell gains up to 0.14 eV too much by exchange with itself, so it may be bound that much less.", "These further numbers aren't settled. A state at a charge of 0 isn't counted, since some of the charge is in a band. If it is counted, then by DD-RSH-CAM's own states, at +1, 0 and −1, (+1/0) lies 0.12 eV below the conduction-band bottom. The energy of so spread an electron depends on the cell. At its one k-point, the perfect crystal's lowest empty level lies 0.31 eV above the conduction-band bottom, and the electron gains up to 0.14 eV by exchange with itself."]}, "run_times": {"this_property": ["Our DFT code, r²SCAN DFPT permittivity and Born charges with their ground state (8 atoms, 200 k-points, further k-points of its own for the field's response): 4.5 min on 4 vCPUs (Intel Xeon).", "Our DFT code, RPA@r²SCAN dielectric matrix at one q-point with its ground state (8 atoms, 4 k-points, 935 empty bands, 150 eV screening cutoff): 22 s on 16 vCPUs (AMD EPYC).", "Our DFT code, DD-RSH-CAM single point (8 atoms, 75 k-points): 44 s on 16 vCPUs (AMD EPYC).", "Our DFT code, DD-RSH-CAM's screened stand-in single point with band energies (8 atoms, 75 k-points, bands at 2 k-points): 88 s on 16 vCPUs (AMD EPYC).", "Our DFT code, r²SCAN single point, 2 runs (8 atoms): 12 s (75 k-points) and 17 s (200 k-points) on 4 vCPUs (Intel Xeon 6975P-C).", "Our DFT code, r²SCAN single point with band energies, 3 runs (8 atoms): from 18 s (75 k-points, bands at 4 k-points) to 72 s (5×5×5 k-mesh, bands at 70 k-points) on 4 vCPUs, summing to 1.9 min.", "Our DFT code, HSE06 single point with band energies (8 atoms, 75 k-points, bands at 2 k-points): 58 s on 16 vCPUs (AMD EPYC).", "Our DFT code, HSE06 single point (8 atoms, 75 k-points): 30 s on 16 vCPUs (AMD EPYC).", "Our DFT code, r²SCAN DFPT permittivity and Born charges with their ground state (8 atoms, 32 k-points): 7.1 min on 4 vCPUs (Intel Xeon 6975P-C).", "Our DFT code, r²SCAN DFPT Γ-point phonons with their ground state (8 atoms, 32 k-points): 16 min on 4 vCPUs (AMD EPYC 9R45).", "pydefect, finite-size charge corrections, 12 runs: 2 to 4 s each on 4 vCPUs (AMD EPYC), summing to 32 s.", "Its runs, timed or not, include those on the perfect crystal, and the semilocal search for the defect's structures."]}}